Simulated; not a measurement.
{"formula": "Sr2CoPdN", "space_group": "P4/mmm", "property": "altermagnetism and spin splitting", "method": {"name": "r²SCAN", "program": "dft", "known_error": "Its classing of a given order agreed with a second analysis for all 137 antiferromagnets in our tests, so it is as sure as the calculated order and structure."}, "notes": ["The remaining notes are on the crystal's structure and ground state.", "r²SCAN can give a metal moments that are too large, or that the real one lacks, and can choose the wrong order."], "caution": "The crystal's structure or ground state is in some doubt; see the notes after the results.", "values": {"is_altermagnet": false, "largest_spin_moment_within_a_sphere_μB": 1.4}, "structure": {"cell": {"a": 5.36, "c": 3.562}, "sites": [["Sr", "2e", 0, 0.5, 0.5], ["Co", "1a", 0, 0, 0], ["Pd", "1c", 0.5, 0.5, 0], ["N", "1b", 0, 0, 0.5]], "relaxed_in": "r²SCAN", "starting_structure": "a calculated one from the Alexandria database"}, "ground_state": {"method": "r²SCAN", "program": "dft", "energy_above_hull_meV_per_atom": 39, "magnetic_order": "antiferromagnetic"}, "notes_on_the_results": {"notes": ["In the calculated order, spins are opposed in all of the Co–Co pairs at 3.56 Å. The real crystal's pattern can be another.", "It isn't an altermagnet, since a translation takes one spin's atoms to the other's, which makes the two spins' bands the same at every k-point. None of the orders that were searched is one.", "The remaining notes are on the crystal's structure and ground state.", "The ground state's bands, in r²SCAN, touch or overlap only slightly, and that functional can close a real gap."]}}